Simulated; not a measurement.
{"film": "amorphous InGaZnO₄ (cooled at 3 K/ps)", "defect": "one added H", "method": "Plane-wave PAW DFT in VASP 6.6.1, with the potentials In_d, Ga_d_GW, Zn, O and H, at 450 eV, in a periodic amorphous cell of about 72 metal atoms, made self-consistent at the one k-point (¼, ¼, ¼). Each run begins with a rough one in PBEsol, which in a charged cell gives a BRMIX warning, as it starts from neutral atoms. Every run is a single point at a structure that r²SCAN relaxed in our DFT code, in a cell that a learned potential had quenched. A defect's structure is a minimum from a search about one site. It needn't be the lowest there, nor its charge the stable one. The cell has one defect for about 100 O, and a uniform background cancels any charge. Its O are matched to the perfect film's by the least movement, which also names any vacant site, and a distance from the defect is from the nearest of that site and its H. r²SCAN and LAK are meta-GGAs, and HSE06 is a screened hybrid. A shift is a core electron's binding energy, as XPS sees it, less its element's mean in the perfect cell. An initial-state shift has no hole, and is that of the depth of r²SCAN's 1s level, for the metals too. A shift with the hole comes from the cost in total energy of taking an electron from one atom's O 1s, In 3d, Ga 2p or Zn 2p shell and out of the cell, while the valence electrons relax, without spin, and the atoms and the other core electrons are held. That cost less the 1s level's depth is set against its mean over eight O, or two atoms of that metal, drawn at random from the perfect cell, and the difference is added to the initial-state shift. A defect's cell is aligned with the perfect one on the levels of the half of the atoms that lie furthest from the defect. The atoms described are any hydroxyl's O, the nearest metal to any H on metal and, where electrons are trapped, the nearby metal or pair of metals whose spheres gain most s electrons in r²SCAN. Beside an H, those must also match the metals that hold the electrons in our DFT code. If that leaves no O or no metal, the most changed one is added, which is that within 4 Å whose 1s level the defect moves most, up or down. In, Ga and Zn count as bonded to O within 2.65, 2.35 and 2.5 Å, and to H within 2.45, 2.2 and 2.25, and H to O within 1.3.", "film's_making": "The film is modelled by 8 cubic, periodic and stoichiometric cells of 168 atoms, with no surface and no hydrogen of their own. A learned potential cooled each from a melt, at 3 K/ps from 1,900 to 700 K, at no pressure. r²SCAN relaxed the cells to zero pressure, though a cube keeps a shear stress of about 1 GPa, and aged them: it put a vacancy (neutral, and +2) or a proton at each O, or a hydride beside each metal atom, relaxed, undid that and relaxed again, and kept any form that was over 0.04 eV lower with no O–O or metal–metal bond. A wider search can still find lower ones. A sputtered or ALD film isn't made so, and its structure may differ.", "known_errors": "An initial-state shift can have the wrong sign beside a defect: in our first 450 or so defects, r²SCAN's hole added 0.4 to 1.0 eV at a hydroxyl, and took 0.3 to 1.0 eV from a metal with trapped electrons, 0.2 ± 0.1 from a hydride's metal and 0.1 ± 0.2 from an O beside a vacancy. Beside a charged defect that was alone, with no free carriers, the shifts would be roughly 0.2 eV higher for each positive charge and lower for each negative one, which can be 100% of them, and that isn't added. The few drawn atoms leave the zero of the shifts with a hole unsure by about 0.04 eV, or 8% of a shift of 0.5 eV. In five defects' cells, a cutoff of 600 eV or four k-points moved r²SCAN's shifts by at most 0.01 eV, or 2% of their mean size. Between gases, such shifts were within about 5% of those of PySCF with all electrons, though each metal had only two or three gases. No larger cell was tried, and no second code has repeated a film.", "lab_check": "Against hydroxyls' measured O 1s shifts in eight crystalline hydroxides and oxyhydroxides, r²SCAN's were 14% (0.16 eV) off on average, mostly too small, which passes our bar of 25%. LAK's and HSE06's were 12% off. In amorphous InGaZnO₄, ZnGa₂O₄ and ZnAl₂O₄, seven separations of O 1s from a metal's line, less the same in that metal's own oxide, were 92% (0.23 eV) off in r²SCAN, which misses that bar, though the sources themselves scatter by 0.1 to 0.3 eV. The shifts of metal–metal bonds in GaSe and InSe had the right sign and were 33% too small, but are too few for a test. No shift at a vacancy or a hydride was checked.", "series": "XPS shifts: added H atoms in amorphous InGaZnO₄ (cooled at 3 K/ps)", "cell": {"name": "cell 2, site 106", "atoms_with_no_defect": "In24 Ga24 Zn24 O96", "side_Å": 12.95, "film's_density_g/cm³": 5.88}, "charge": "+1", "hydrogen_is": "a hydroxyl", "atoms_within_4_Å_of_the_defect_or_described_below,_by_their_numbers_in_this_cell,_xyz_in_Å": "H 168: 0.00 0.00 0.00; O 139: -0.16 -0.37 -0.90; O 100: 0.71 0.34 1.59; Zn 55: -2.11 -0.49 -0.84; Ga 39: 2.31 -0.03 0.65; In 1: 0.57 1.36 -1.97; O 129: -0.52 2.51 -0.38; O 81: 2.28 1.22 -0.66; In 22: -0.71 -1.06 2.48; O 166: -2.46 -0.71 1.21; Zn 68: 0.79 -2.88 -0.03; O 144: 2.31 -1.85 0.56; O 155: -0.72 -2.90 1.26; Ga 24: 0.26 1.75 2.76; O 163: -2.95 1.08 -1.36; Ga 26: -2.40 2.50 -0.35; O 130: 1.58 -0.01 -3.32; O 96: -1.35 0.98 3.30; O 164: -2.63 -2.26 -1.37; Zn 60: -2.59 -2.66 0.60; O 106: 0.76 -3.10 -2.02; Ga 29: 1.02 -1.77 -3.30; Ga 27: 0.37 3.95 0.37", "about_this_form": ["The film doesn't go back once this defect is undone, so its changes include a lasting rearrangement."], "atoms": [{"line": "O 1s of atom 139", "is": "a hydroxyl's O", "neighbours_(and_how_many_O_each_metal_has)": "Zn at 1.96 Å (4 O), In at 2.17 Å (6 O); H at 0.983 Å", "from_the_defect_Å": 0.98, "in_the_perfect_film": "Zn at 1.91 Å (4 O), Ga at 1.92 Å (5 O), In at 2.13 Å (6 O)", "moved_from_there_Å": 0.58, "initial-state_shift_in_r²SCAN_eV": 0.21, "of_which_the_change_from_the_perfect_film_eV": 0.68, "shift_with_the_hole_eV": {"r²SCAN": 0.84, "LAK": 0.97, "HSE06": 0.82}}, {"line": "In 3d of atom 1", "is": "the most changed metal within 4 Å", "neighbours": "O at 2.13, 2.16, 2.16, 2.17, 2.25 and 2.27 Å; nearest metal Zn at 3.00 Å", "from_the_defect_Å": 2.47, "in_the_perfect_film": "O at 2.13, 2.18, 2.18, 2.19, 2.20 and 2.22 Å; nearest metal Zn at 2.99 Å", "moved_from_there_Å": 0.19, "initial-state_shift_in_r²SCAN_eV": -0.17, "of_which_the_change_from_the_perfect_film_eV": 0.17, "shift_with_the_hole_eV": {"r²SCAN": -0.16, "LAK": -0.12, "HSE06": -0.19}}], "other_atoms_within_4_Å": {"columns": "the atom (and its neighbours), its distance from the defect in Å, its initial-state shift in r²SCAN, and the change in that from the perfect film, in eV", "rows": ["O 100 (InGa2) 1.77 0.23 0.22", "Zn 55 (4 O) 2.32 -0.41 0.04", "Ga 39 (4 O) 2.40 -0.08 0.07", "O 129 (InGa2) 2.59 0.00 -0.07", "O 81 (InGaZn) 2.67 -0.03 0.18", "In 22 (6 O) 2.78 0.15 -0.08", "O 166 (In2Zn2) 2.83 0.03 -0.03", "Zn 68 (4 O) 2.99 -0.05 0.09", "O 144 (GaZn2) 3.01 -0.06 0.11", "O 155 (In2Zn2) 3.24 0.38 0.05", "Ga 24 (4 O) 3.28 0.23 0.08", "O 163 (GaZn2) 3.42 -0.45 0.08", "Ga 26 (4 O) 3.48 -0.39 -0.03", "O 130 (In2Ga, was In2GaZn) 3.67 -0.31 0.08", "O 96 (In3Ga) 3.69 0.29 0.01", "O 164 (InZn3) 3.72 -0.03 -0.06", "Zn 60 (4 O) 3.76 0.31 0.06", "O 106 (InGaZn2) 3.78 0.07 0.04", "Ga 29 (4 O, was 5 O) 3.88 -0.10 -0.03", "Ga 27 (4 O) 3.99 0.02 0.02"]}, "initial-state_shifts_in_r²SCAN_of_the_cell's_95_O_other_than_a_hydroxyl's": {"mean_change_from_the_perfect_film_of_the_11_within_4_Å_eV": 0.06, "greatest_eV": {"here": 0.93, "at_the_same_sites_in_the_perfect_film": 0.99}, "number_over_+0.8_eV": {"here": 5, "at_the_same_sites_in_the_perfect_film": 5}}, "rough_addition_to_the_shifts_beside_the_defect_if_it_were_alone,_with_no_background_or_free_carriers,_as_a_point_charge_in_the_film's_calculated_static_permittivity_eV": 0.2, "mean_seconds_for_one_hole_on_16_vCPUs,_with_the_last_two_starting_from_r²SCAN's_orbitals": {"the start in PBEsol": 166, "r²SCAN": 286, "LAK": 296, "HSE06": 1720}, "run_times": ["r²SCAN ground state, with core levels and field gradients, in VASP, 2 runs (168 to 169 atoms): 680 to 777 s each on 16 vCPUs (AMD EPYC, Intel Xeon).", "single points with a core hole in r²SCAN, then LAK, then HSE06, in VASP, 2 runs (169 atoms): 2,372 to 2,567 s each on 16 vCPUs (Intel Xeon).", "LAK ground state, with core levels and field gradients, in VASP (169 atoms): 792 s on 16 vCPUs (AMD EPYC).", "HSE06 ground state, with core levels and field gradients, in VASP (169 atoms): 2,574 s on 16 vCPUs (Intel Xeon)."]}